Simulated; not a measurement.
{"formula": "LaAl", "space_group": "Cmcm", "property": "relaxed structure and ground state", "method": {"name": "HSEsol", "program": "dft", "in_general": "The crystal is relaxed with density functional theory in a plane-wave PAW code, using HSEsol, a hybrid of PBEsol with a quarter of exact exchange at short range, with spin. DFT starts from a learned potential's guess (PET-MAD or PET-OMat) where that lies near the starting structure, and from the starting structure too where the guess goes far. A few collinear magnetic orders are tried wherever a moment survives, and the relaxation keeps the starting symmetry unless such an order lowers it. All this is at 0 K, for perfectly ordered crystals, without zero-point energy, spin–orbit coupling, a Hubbard U or long-range dispersion forces. Here r²SCAN relaxes each crystal first and searches its magnetic orders. HSEsol then relaxes it again on a coarser k-mesh, and its energy is corrected to the usual mesh by the change that r²SCAN shows between the two. In HSE06, where we tested it, that leaves an error of about 2 meV per atom in an insulator, and up to 20 in a metal. Where both functionals give a crystal no moments and a gap of over 0.15 eV, and r²SCAN shows that the coarser mesh displaces its structure, that is corrected in the same way.", "caveats": ["HSEsol keeps HSE06's screening length, which HSE06's authors chose partly by its agreement with 13 solids' measured band gaps."]}, "notes": ["HSEsol began from r²SCAN's result, and ran on a coarser k-mesh. Its energy is corrected to the usual mesh by the change that r²SCAN shows between the two, which in a metal leaves it uncertain by 5 to 20 meV per atom."], "values": {"volume_Å3_per_atom": 25.89, "density_g_per_cm3": 5.32, "formation_energy_eV_per_atom": -0.495, "band_gap_eV": 0.0, "magnetic_order": "none"}, "structure": {"cell": {"a": 9.374, "b": 7.734, "c": 5.713}, "sites": [["La", "8g", 0.1772, 0.336, 0.25], ["Al", "4a", 0, 0, 0], ["Al", "4c", 0, 0.6961, 0.25]], "relaxed_in": "HSEsol", "starting_structure": "a calculated one from the Materials Project", "before_relaxation": {"space_group": "Cmcm", "cell": {"a": 9.471, "b": 7.795, "c": 5.742}, "sites": [["La", "8g", 0.1774, 0.3357, 0.25], ["Al", "4a", 0, 0, 0], ["Al", "4c", 0, 0.6983, 0.25]]}}, "notes_on_the_results": {"notes": ["Relaxed LaAl: space group Cmcm, 8 atoms in the primitive cell, 25.89 Å³ per atom, 5.32 g/cm³", "Neighbours: La has 8 Al at 3.21 to 3.58 Å and 5 La (1 at 3.32, 2 at 3.43 and 2 at 3.82 Å). Al1 has 4 Al (2 at 2.75 and 2 at 2.86 Å) and 8 La (4 at 3.40 and 4 at 3.58 Å) [icosahedron]. Al2 has 2 Al at 2.75 Å (63° apart) and 8 La (2 at 3.21, 2 at 3.24 and 4 at 3.31 Å).", "Formation energy: −0.495 eV per atom, from double hcp La (space group P6_3/mmc) and fcc Al (space group Fm-3m).", "Magnetism: no moments. No lower state with moments came from a search in r²SCAN.", "r²SCAN had relaxed the crystal to 26.56 Å³ per atom.", "Band gap (HSEsol): none, so it is a metal."]}, "run_times": {"this_calculation": ["r²SCAN single point, 7 runs (8 atoms): from 9 s (75 k-points) to 21 s (448 k-points) on 4 vCPUs, summing to 1.7 min.", "r²SCAN relaxation (8 atoms, 180 k-points, 5 steps): 7 s on 16 vCPUs (AMD EPYC).", "HSEsol relaxation (8 atoms, 75 k-points, 4 steps): 4.6 min on 16 vCPUs (AMD EPYC).", "Together these used 82 vCPU-minutes."]}}